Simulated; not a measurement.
{"material": "amorphous La₀.₆Ta₀.₄O₁.₉ on 4H-SiC", "family": "amorphous insulators on GaN and silicon carbide", "design": {"channel": "4H-SiC", "host": "La", "guest": "Ta", "share": 0.4, "nitrogen": 0}, "what": "one periodic stack of amorphous La₀.₆Ta₀.₄O₁.₉ and 4H-SiC(0001), with two interfaces", "formula": "La18Ta12C120H24O69Si120", "method": "Quenched from the melt with the learned potential PET-MAD, and partly relaxed in r²SCAN with the channel's inner planes held. The barriers use this stack's line-up, HSE06 edges for the channel, and dielectric-dependent PBE0 edges for the vibrating glass. The channel is two mirrored halves, whose backs are capped with hydrogen and face each other across a gap.", "check_against_measurements": {"summary": "Barriers for holes were compared with 18 photoemission values from three groups, mostly of simple oxides on GaN. A change of insulator within one group's values was 0.63 eV off, against 1.03 eV for predicting no change, but among the metal oxides alone it was hardly better than predicting no change. Barriers for electrons failed the same check (1.6 eV off, no better than no change), and oxynitrides, the interface's own dipole and the other properties are unchecked.", "properties": {"barrier for holes": {"bar": "missed, with an error in a change of 0.63 eV, where 0.5 was allowed and predicting no change gives 1.03", "least_change_taken_as_resolved": "0.65 eV"}}, "failed": {"barrier for electrons": "an error in a change of 1.63 eV, against a bar of 0.50 and 1.60 for predicting no change"}}, "known_limit": "Against 12 measured cases on GaN and SiC, ten of this method's conduction edges were within about 0.8 eV, as often high as low. MgO's was about 3 eV too low, and that of an oxide of Al and Ti 1.5 eV too high. So a change in the barrier for electrons between insulators was no better than predicting none.", "caveats": ["By our own rule, a cell is partly crystallised if its cations' strongest Bragg peak is over half a perfect crystal's. Glassy ones have 0.15 to 0.4 of it, and some lie between.", "The hybrid's gaps of these glasses can miss those of real films by about 2 eV either way. Silica's is 9.9 eV against a measured 8.9 (Afanas'ev and Stesmans, 2000), and MgO's barriers on GaN are 2.3 eV for holes and 0.1 for electrons, against a measured 1.2 and 2.8 (Supardan and colleagues, 2019)."], "quench_ps": 13.8, "partly_crystallised": false, "strongest_bragg_peak_of_the_cations": 0.309, "barriers_ev": {"electrons": 0.589, "holes": 2.147}, "r2scan_gap_at_one_k_point_ev": 2.182, "largest_force_left_ev_angstrom": 0.228, "structure_from_learned_potential": {"lattice_angstrom": [[9.228, 5.328, 0.0], [-9.228, 5.328, 0.0], [0.0, 0.0, 45.233]], "sites_fractional": [["Si", 0.9973, 0.4989, 0.607], ["Si", 0.1659, 0.832, 0.6057], ["Si", 0.9997, 0.9958, 0.6071], ["Si", 0.167, 0.337, 0.6068], ["Si", 0.331, 0.6671, 0.6076], ["Si", 0.3257, 0.1649, 0.6064], ["Si", 0.4968, 0.4992, 0.6084], ["Si", 0.6659, 0.8336, 0.5981], ["Si", 0.4988, 0.0035, 0.6054], ["Si", 0.6721, 0.3354, 0.6051], ["Si", 0.831, 0.6644, 0.6051], ["Si", 0.836, 0.1716, 0.6074], ["C", 0.1659, 0.6654, 0.5927], ["C", 0.3312, 0.0001, 0.5919], ["C", 0.1617, 0.1665, 0.5922], ["C", 0.3345, 0.5032, 0.593], ["C", 0.498, 0.8341, 0.5925], ["C", 0.4996, 0.3336, 0.5936], ["C", 0.6633, 0.665, 0.5921], ["C", 0.834, 0.0018, 0.5933], ["C", 0.6678, 0.1659, 0.5921], ["C", 0.8344, 0.5013, 0.591], ["C", 0.9995, 0.8317, 0.592], ["C", 0.9997, 0.3346, 0.5922], ["Si", 0.166, 0.6656, 0.5506], ["Si", 0.3327, 0.0004, 0.5502], ["Si", 0.1658, 0.1667, 0.5506], ["Si", 0.3332, 0.5002, 0.5508], ["Si", 0.4989, 0.8331, 0.5495], ["Si", 0.4995, 0.3334, 0.551], ["Si", 0.6655, 0.6653, 0.5496], ["Si", 0.8345, 0.0015, 0.5499], ["Si", 0.6671, 0.1669, 0.5503], ["Si", 0.8341, 0.5002, 0.5499], ["Si", 0.0007, 0.8333, 0.5503], ["Si", 0.9999, 0.3338, 0.5506], ["C", 0.1667, 0.5, 0.5364], ["C", 0.3333, 0.8333, 0.5364], ["C", 0.1667, 1.0, 0.5364], ["C", 0.3333, 0.3333, 0.5364], ["C", 0.5, 0.6667, 0.5364], ["C", 0.5, 0.1667, 0.5364], ["C", 0.6667, 0.5, 0.5364], ["C", 0.8333, 0.8333, 0.5364], ["C", 0.6667, 1.0, 0.5364], ["C", 0.8333, 0.3333, 0.5364], ["C", 0.0, 0.6667, 0.5364], ["C", 0.0, 0.1667, 0.5364], ["Si", 0.1667, 0.5, 0.4945], ["Si", 0.3333, 0.8333, 0.4945], ["Si", 0.1667, 1.0, 0.4945], ["Si", 0.3333, 0.3333, 0.4945], ["Si", 0.5, 0.6667, 0.4945], ["Si", 0.5, 0.1667, 0.4945], ["Si", 0.6667, 0.5, 0.4945], ["Si", 0.8333, 0.8333, 0.4945], ["Si", 0.6667, 1.0, 0.4945], ["Si", 0.8333, 0.3333, 0.4945], ["Si", 0.0, 0.6667, 0.4945], ["Si", 0.0, 0.1667, 0.4945], ["C", 0.1667, 0.6667, 0.4806], ["C", 0.3333, 0.0, 0.4806], ["C", 0.1667, 0.1667, 0.4806], ["C", 0.3333, 0.5, 0.4806], ["C", 0.5, 0.8333, 0.4806], ["C", 0.5, 0.3333, 0.4806], ["C", 0.6667, 0.6667, 0.4806], ["C", 0.8333, 0.0, 0.4806], ["C", 0.6667, 0.1667, 0.4806], ["C", 0.8333, 0.5, 0.4806], ["C", 0.0, 0.8333, 0.4806], ["C", 0.0, 0.3333, 0.4806], ["Si", 0.1667, 0.6667, 0.4388], ["Si", 0.3333, 0.0, 0.4388], ["Si", 0.1667, 0.1667, 0.4388], ["Si", 0.3333, 0.5, 0.4388], ["Si", 0.5, 0.8333, 0.4388], ["Si", 0.5, 0.3333, 0.4388], ["Si", 0.6667, 0.6667, 0.4388], ["Si", 0.8333, 0.0, 0.4388], ["Si", 0.6667, 0.1667, 0.4388], ["Si", 0.8333, 0.5, 0.4388], ["Si", 0.0, 0.8333, 0.4388], ["Si", 0.0, 0.3333, 0.4388], ["C", 1.0, 0.5, 0.4251], ["C", 0.1667, 0.8333, 0.4251], ["C", 0.0, 0.0, 0.4251], ["C", 0.1667, 0.3333, 0.4251], ["C", 0.3333, 0.6667, 0.4251], ["C", 0.3333, 0.1667, 0.4251], ["C", 0.5, 0.5, 0.4251], ["C", 0.6667, 0.8333, 0.4251], ["C", 0.5, 1.0, 0.4251], ["C", 0.6667, 0.3333, 0.4251], ["C", 0.8333, 0.6667, 0.4251], ["C", 0.8333, 0.1667, 0.4251], ["Si", 1.0, 0.5, 0.3832], ["Si", 0.1667, 0.8333, 0.3832], ["Si", 0.0, 0.0, 0.3832], ["Si", 0.1667, 0.3333, 0.3832], ["Si", 0.3333, 0.6667, 0.3832], ["Si", 0.3333, 0.1667, 0.3832], ["Si", 0.5, 0.5, 0.3832], ["Si", 0.6667, 0.8333, 0.3832], ["Si", 0.5, 1.0, 0.3832], ["Si", 0.6667, 0.3333, 0.3832], ["Si", 0.8333, 0.6667, 0.3832], ["Si", 0.8333, 0.1667, 0.3832], ["C", 0.1667, 0.6667, 0.3692], ["C", 0.3333, 0.0, 0.3692], ["C", 0.1667, 0.1667, 0.3692], ["C", 0.3333, 0.5, 0.3692], ["C", 0.5, 0.8333, 0.3692], ["C", 0.5, 0.3333, 0.3692], ["C", 0.6667, 0.6667, 0.3692], ["C", 0.8333, 0.0, 0.3692], ["C", 0.6667, 0.1667, 0.3692], ["C", 0.8333, 0.5, 0.3692], ["C", 0.0, 0.8333, 0.3692], ["C", 0.0, 0.3333, 0.3692], ["H", 0.1667, 0.6667, 0.3456], ["H", 0.3333, 0.0, 0.3456], ["H", 0.1667, 0.1667, 0.3456], ["H", 0.3333, 0.5, 0.3456], ["H", 0.5, 0.8333, 0.3456], ["H", 0.5, 0.3333, 0.3456], ["H", 0.6667, 0.6667, 0.3456], ["H", 0.8333, 0.0, 0.3456], ["H", 0.6667, 0.1667, 0.3456], ["H", 0.8333, 0.5, 0.3456], ["H", 0.0, 0.8333, 0.3456], ["H", 0.0, 0.3333, 0.3456], ["Si", 0.9964, 0.4984, 0.9994], ["Si", 0.1681, 0.8361, 0.9982], ["Si", 0.9944, 0.9984, 0.0002], ["Si", 0.1662, 0.3353, 0.9995], ["Si", 0.3364, 0.6674, 0.9983], ["Si", 0.3291, 0.1664, 0.0], ["Si", 0.4973, 0.499, 0.0007], ["Si", 0.6664, 0.8318, 0.0004], ["Si", 0.5008, 0.0063, 0.9987], ["Si", 0.6688, 0.3413, 0.0013], ["Si", 0.8373, 0.6691, 0.0028], ["Si", 0.829, 0.1644, 0.9999], ["C", 0.1671, 0.6672, 0.0114], ["C", 0.3321, 0.0001, 0.0133], ["C", 0.162, 0.1669, 0.0131], ["C", 0.332, 0.501, 0.014], ["C", 0.5001, 0.8359, 0.0125], ["C", 0.4979, 0.3335, 0.0142], ["C", 0.6663, 0.6656, 0.0141], ["C", 0.8299, 0.9989, 0.0143], ["C", 0.6662, 0.1709, 0.0136], ["C", 0.8361, 0.5028, 0.0153], ["C", 0.0038, 0.837, 0.0142], ["C", 0.9984, 0.333, 0.013], ["Si", 0.167, 0.667, 0.0548], ["Si", 0.3329, 0.9996, 0.0553], ["Si", 0.1656, 0.1668, 0.0554], ["Si", 0.3328, 0.5002, 0.0557], ["Si", 0.4999, 0.8339, 0.0551], ["Si", 0.4995, 0.3332, 0.0558], ["Si", 0.6663, 0.6664, 0.056], ["Si", 0.8326, 0.9998, 0.0559], ["Si", 0.6663, 0.1671, 0.0555], ["Si", 0.834, 0.5002, 0.0565], ["Si", 0.0016, 0.8346, 0.0559], ["Si", 0.9998, 0.3333, 0.0553], ["C", 0.1667, 0.5, 0.0695], ["C", 0.3333, 0.8333, 0.0695], ["C", 0.1667, 1.0, 0.0695], ["C", 0.3333, 0.3333, 0.0695], ["C", 0.5, 0.6667, 0.0695], ["C", 0.5, 0.1667, 0.0695], ["C", 0.6667, 0.5, 0.0695], ["C", 0.8333, 0.8333, 0.0695], ["C", 0.6667, 1.0, 0.0695], ["C", 0.8333, 0.3333, 0.0695], ["C", 0.0, 0.6667, 0.0695], ["C", 0.0, 0.1667, 0.0695], ["Si", 0.1667, 0.5, 0.1113], ["Si", 0.3333, 0.8333, 0.1113], ["Si", 0.1667, 1.0, 0.1113], ["Si", 0.3333, 0.3333, 0.1113], ["Si", 0.5, 0.6667, 0.1113], ["Si", 0.5, 0.1667, 0.1113], ["Si", 0.6667, 0.5, 0.1113], ["Si", 0.8333, 0.8333, 0.1113], ["Si", 0.6667, 1.0, 0.1113], ["Si", 0.8333, 0.3333, 0.1113], ["Si", 0.0, 0.6667, 0.1113], ["Si", 0.0, 0.1667, 0.1113], ["C", 0.1667, 0.6667, 0.1253], ["C", 0.3333, 0.0, 0.1253], ["C", 0.1667, 0.1667, 0.1253], ["C", 0.3333, 0.5, 0.1253], ["C", 0.5, 0.8333, 0.1253], ["C", 0.5, 0.3333, 0.1253], ["C", 0.6667, 0.6667, 0.1253], ["C", 0.8333, 0.0, 0.1253], ["C", 0.6667, 0.1667, 0.1253], ["C", 0.8333, 0.5, 0.1253], ["C", 0.0, 0.8333, 0.1253], ["C", 0.0, 0.3333, 0.1253], ["Si", 0.1667, 0.6667, 0.167], ["Si", 0.3333, 0.0, 0.167], ["Si", 0.1667, 0.1667, 0.167], ["Si", 0.3333, 0.5, 0.167], ["Si", 0.5, 0.8333, 0.167], ["Si", 0.5, 0.3333, 0.167], ["Si", 0.6667, 0.6667, 0.167], ["Si", 0.8333, 0.0, 0.167], ["Si", 0.6667, 0.1667, 0.167], ["Si", 0.8333, 0.5, 0.167], ["Si", 0.0, 0.8333, 0.167], ["Si", 0.0, 0.3333, 0.167], ["C", 1.0, 0.5, 0.1808], ["C", 0.1667, 0.8333, 0.1808], ["C", 0.0, 0.0, 0.1808], ["C", 0.1667, 0.3333, 0.1808], ["C", 0.3333, 0.6667, 0.1808], ["C", 0.3333, 0.1667, 0.1808], ["C", 0.5, 0.5, 0.1808], ["C", 0.6667, 0.8333, 0.1808], ["C", 0.5, 1.0, 0.1808], ["C", 0.6667, 0.3333, 0.1808], ["C", 0.8333, 0.6667, 0.1808], ["C", 0.8333, 0.1667, 0.1808], ["Si", 1.0, 0.5, 0.2227], ["Si", 0.1667, 0.8333, 0.2227], ["Si", 0.0, 0.0, 0.2227], ["Si", 0.1667, 0.3333, 0.2227], ["Si", 0.3333, 0.6667, 0.2227], ["Si", 0.3333, 0.1667, 0.2227], ["Si", 0.5, 0.5, 0.2227], ["Si", 0.6667, 0.8333, 0.2227], ["Si", 0.5, 1.0, 0.2227], ["Si", 0.6667, 0.3333, 0.2227], ["Si", 0.8333, 0.6667, 0.2227], ["Si", 0.8333, 0.1667, 0.2227], ["C", 0.1667, 0.6667, 0.2366], ["C", 0.3333, 0.0, 0.2366], ["C", 0.1667, 0.1667, 0.2366], ["C", 0.3333, 0.5, 0.2366], ["C", 0.5, 0.8333, 0.2366], ["C", 0.5, 0.3333, 0.2366], ["C", 0.6667, 0.6667, 0.2366], ["C", 0.8333, 0.0, 0.2366], ["C", 0.6667, 0.1667, 0.2366], ["C", 0.8333, 0.5, 0.2366], ["C", 0.0, 0.8333, 0.2366], ["C", 0.0, 0.3333, 0.2366], ["H", 0.1667, 0.6667, 0.2603], ["H", 0.3333, 0.0, 0.2603], ["H", 0.1667, 0.1667, 0.2603], ["H", 0.3333, 0.5, 0.2603], ["H", 0.5, 0.8333, 0.2603], ["H", 0.5, 0.3333, 0.2603], ["H", 0.6667, 0.6667, 0.2603], ["H", 0.8333, 0.0, 0.2603], ["H", 0.6667, 0.1667, 0.2603], ["H", 0.8333, 0.5, 0.2603], ["H", 0.0, 0.8333, 0.2603], ["H", 0.0, 0.3333, 0.2603], ["O", 0.8357, 0.7232, 0.7501], ["La", 0.9629, 0.7429, 0.6764], ["O", 0.1444, 0.1961, 0.751], ["O", 0.17, 0.4609, 0.9109], ["O", 0.3401, 0.0212, 0.9119], ["O", 0.9605, 0.1786, 0.8716], ["O", 0.946, 0.9336, 0.7075], ["La", 0.526, 0.8865, 0.9254], ["O", 0.7546, 0.2187, 0.8332], ["Ta", 0.7755, 0.8583, 0.7295], ["O", 0.8081, 0.5228, 0.7988], ["O", 0.9841, 0.4905, 0.6431], ["O", 0.9841, 0.4701, 0.7484], ["O", 0.8236, 0.1543, 0.9641], ["La", 0.4904, 0.2473, 0.9309], ["Ta", 0.3412, 0.8684, 0.67], ["O", 0.1697, 0.826, 0.6425], ["Ta", 0.8433, 0.5205, 0.9358], ["O", 0.2882, 0.7257, 0.8438], ["O", 0.3513, 0.0209, 0.6913], ["La", 0.9143, 0.2116, 0.755], ["O", 0.6951, 0.2283, 0.7655], ["O", 0.6825, 0.3754, 0.9656], ["La", 0.7381, 0.7161, 0.803], ["Ta", 0.9466, 0.2934, 0.8427], ["O", 0.308, 0.1588, 0.6418], ["Ta", 0.338, 0.4922, 0.9363], ["Ta", 0.8273, 0.8222, 0.938], ["O", 0.544, 0.493, 0.8251], ["O", 0.4161, 0.0472, 0.8244], ["O", 0.0047, 0.6419, 0.9127], ["La", 0.9522, 0.2665, 0.9254], ["O", 0.1734, 0.3505, 0.9624], ["O", 0.327, 0.0912, 0.7536], ["O", 0.1699, 0.9029, 0.8686], ["O", 0.4492, 0.8287, 0.6963], ["O", 0.3322, 0.5035, 0.8556], ["Ta", 0.3473, 0.2693, 0.7412], ["O", 0.3172, 0.3288, 0.7018], ["O", 0.6727, 0.2049, 0.6911], ["O", 0.6288, 0.6955, 0.7099], ["O", 0.9736, 0.4886, 0.9629], ["O", 0.484, 0.9932, 0.6414], ["La", 0.0756, 0.1714, 0.6758], ["O", 0.737, 0.6183, 0.9193], ["O", 0.1637, 0.7163, 0.7004], ["O", 0.4506, 0.4011, 0.7711], ["O", 0.7802, 0.3534, 0.9135], ["O", 0.7305, 0.0093, 0.7261], ["O", 0.7646, 0.9027, 0.9091], ["La", 0.5585, 0.9196, 0.8252], ["Ta", 0.1618, 0.8422, 0.9187], ["O", 0.725, 0.8678, 0.8412], ["O", 0.0461, 0.4834, 0.8595], ["La", 0.5318, 0.0612, 0.7296], ["O", 0.5322, 0.3041, 0.7235], ["O", 0.3511, 0.6614, 0.9617], ["La", 0.5014, 0.2873, 0.6715], ["O", 0.8301, 0.6785, 0.8546], ["La", 0.342, 0.5051, 0.8013], ["Ta", 0.1564, 0.6347, 0.7387], ["O", 0.3406, 0.6909, 0.6437], ["O", 0.8145, 0.6569, 0.6402], ["O", 0.5157, 0.9815, 0.8747], ["O", 0.4806, 0.4943, 0.9644], ["O", 0.0089, 0.8772, 0.8131], ["O", 0.8438, 0.4958, 0.694], ["O", 0.4766, 0.2416, 0.8693], ["La", 0.408, 0.5854, 0.685], ["O", 0.1686, 0.8367, 0.9607], ["O", 0.99, 0.9798, 0.6427], ["O", 0.3218, 0.1666, 0.9647], ["O", 0.2765, 0.7567, 0.9048], ["O", 0.8495, 0.1854, 0.6435], ["O", 0.2904, 0.5768, 0.7426], ["La", 0.939, 0.9294, 0.8643], ["O", 0.441, 0.6485, 0.9045], ["O", 0.1745, 0.3501, 0.6424], ["O", 0.0071, 0.8885, 0.9144], ["La", 0.0272, 0.684, 0.8301], ["O", 0.9652, 0.9748, 0.9643], ["O", 0.5044, 0.018, 0.9628], ["La", 0.7595, 0.4708, 0.7442], ["La", 0.5716, 0.5463, 0.8742], ["O", 0.6928, 0.3337, 0.6406], ["O", 0.5162, 0.7265, 0.7958], ["La", 0.598, 0.3097, 0.8122], ["O", 0.852, 0.6764, 0.9666], ["O", 0.0406, 0.3014, 0.808], ["O", 0.9685, 0.3012, 0.6986], ["O", 0.498, 0.5032, 0.6445], ["O", 0.168, 0.761, 0.7682], ["O", 0.8476, 0.9532, 0.7692], ["La", 0.0784, 0.9427, 0.7657], ["Ta", 0.3804, 0.0395, 0.8652], ["O", 0.3908, 0.3852, 0.9119], ["Ta", 0.8494, 0.337, 0.6728], ["Ta", 0.2566, 0.6017, 0.8764], ["O", 0.6727, 0.8195, 0.9636]]}, "structure_after_r2scan": {"lattice_angstrom": [[9.228, 5.328, 0.0], [-9.228, 5.328, 0.0], [0.0, 0.0, 45.233]], "sites_fractional": [["Si", 0.0002, 0.4996, 0.607], ["Si", 0.1698, 0.834, 0.6059], ["Si", 0.0022, 0.9975, 0.6067], ["Si", 0.1684, 0.338, 0.6063], ["Si", 0.3357, 0.6685, 0.608], ["Si", 0.3292, 0.1671, 0.6067], ["Si", 0.4998, 0.4988, 0.6082], ["Si", 0.6682, 0.8348, 0.5982], ["Si", 0.5017, 0.0054, 0.605], ["Si", 0.6754, 0.3363, 0.6055], ["Si", 0.8328, 0.6655, 0.6046], ["Si", 0.8382, 0.172, 0.6067], ["C", 0.1691, 0.6666, 0.5931], ["C", 0.3337, 0.002, 0.5919], ["C", 0.1651, 0.168, 0.592], ["C", 0.3371, 0.5039, 0.593], ["C", 0.5007, 0.8358, 0.5922], ["C", 0.5026, 0.3338, 0.5935], ["C", 0.6649, 0.666, 0.5917], ["C", 0.8361, 0.0023, 0.5927], ["C", 0.67, 0.1672, 0.5918], ["C", 0.8367, 0.5022, 0.591], ["C", 0.0022, 0.8327, 0.592], ["C", 0.0017, 0.3357, 0.5917], ["Si", 0.1666, 0.6656, 0.5509], ["Si", 0.3331, 0.0009, 0.5504], ["Si", 0.1665, 0.1668, 0.5506], ["Si", 0.3337, 0.5006, 0.551], ["Si", 0.4992, 0.8332, 0.5496], ["Si", 0.5, 0.3332, 0.5511], ["Si", 0.6656, 0.6655, 0.5495], ["Si", 0.8346, 0.0014, 0.5498], ["Si", 0.6674, 0.1672, 0.5503], ["Si", 0.8346, 0.5003, 0.5501], ["Si", 0.0014, 0.8333, 0.5504], ["Si", 0.0001, 0.3341, 0.5505], ["C", 0.1667, 0.5, 0.5364], ["C", 0.3333, 0.8333, 0.5364], ["C", 0.1667, 1.0, 0.5364], ["C", 0.3333, 0.3333, 0.5364], ["C", 0.5, 0.6667, 0.5364], ["C", 0.5, 0.1667, 0.5364], ["C", 0.6667, 0.5, 0.5364], ["C", 0.8333, 0.8333, 0.5364], ["C", 0.6667, 1.0, 0.5364], ["C", 0.8333, 0.3333, 0.5364], ["C", 0.0, 0.6667, 0.5364], ["C", 0.0, 0.1667, 0.5364], ["Si", 0.1667, 0.5, 0.4945], ["Si", 0.3333, 0.8333, 0.4945], ["Si", 0.1667, 1.0, 0.4945], ["Si", 0.3333, 0.3333, 0.4945], ["Si", 0.5, 0.6667, 0.4945], ["Si", 0.5, 0.1667, 0.4945], ["Si", 0.6667, 0.5, 0.4945], ["Si", 0.8333, 0.8333, 0.4945], ["Si", 0.6667, 1.0, 0.4945], ["Si", 0.8333, 0.3333, 0.4945], ["Si", 0.0, 0.6667, 0.4945], ["Si", 0.0, 0.1667, 0.4945], ["C", 0.1667, 0.6667, 0.4806], ["C", 0.3333, 0.0, 0.4806], ["C", 0.1667, 0.1667, 0.4806], ["C", 0.3333, 0.5, 0.4806], ["C", 0.5, 0.8333, 0.4806], ["C", 0.5, 0.3333, 0.4806], ["C", 0.6667, 0.6667, 0.4806], ["C", 0.8333, 0.0, 0.4806], ["C", 0.6667, 0.1667, 0.4806], ["C", 0.8333, 0.5, 0.4806], ["C", 0.0, 0.8333, 0.4806], ["C", 0.0, 0.3333, 0.4806], ["Si", 0.1667, 0.6667, 0.4388], ["Si", 0.3333, 0.0, 0.4388], ["Si", 0.1667, 0.1667, 0.4388], ["Si", 0.3333, 0.5, 0.4388], ["Si", 0.5, 0.8333, 0.4388], ["Si", 0.5, 0.3333, 0.4388], ["Si", 0.6667, 0.6667, 0.4388], ["Si", 0.8333, 0.0, 0.4388], ["Si", 0.6667, 0.1667, 0.4388], ["Si", 0.8333, 0.5, 0.4388], ["Si", 0.0, 0.8333, 0.4388], ["Si", 0.0, 0.3333, 0.4388], ["C", 1.0, 0.5, 0.4251], ["C", 0.1667, 0.8333, 0.4251], ["C", 0.0, 0.0, 0.4251], ["C", 0.1667, 0.3333, 0.4251], ["C", 0.3333, 0.6667, 0.4251], ["C", 0.3333, 0.1667, 0.4251], ["C", 0.5, 0.5, 0.4251], ["C", 0.6667, 0.8333, 0.4251], ["C", 0.5, 1.0, 0.4251], ["C", 0.6667, 0.3333, 0.4251], ["C", 0.8333, 0.6667, 0.4251], ["C", 0.8333, 0.1667, 0.4251], ["Si", 1.0, 0.5, 0.3832], ["Si", 0.1667, 0.8333, 0.3832], ["Si", 0.0, 0.0, 0.3832], ["Si", 0.1667, 0.3333, 0.3832], ["Si", 0.3333, 0.6667, 0.3832], ["Si", 0.3333, 0.1667, 0.3832], ["Si", 0.5, 0.5, 0.3832], ["Si", 0.6667, 0.8333, 0.3832], ["Si", 0.5, 1.0, 0.3832], ["Si", 0.6667, 0.3333, 0.3832], ["Si", 0.8333, 0.6667, 0.3832], ["Si", 0.8333, 0.1667, 0.3832], ["C", 0.1667, 0.6667, 0.3692], ["C", 0.3333, 0.0, 0.3692], ["C", 0.1667, 0.1667, 0.3692], ["C", 0.3333, 0.5, 0.3692], ["C", 0.5, 0.8333, 0.3692], ["C", 0.5, 0.3333, 0.3692], ["C", 0.6667, 0.6667, 0.3692], ["C", 0.8333, 0.0, 0.3692], ["C", 0.6667, 0.1667, 0.3692], ["C", 0.8333, 0.5, 0.3692], ["C", 0.0, 0.8333, 0.3692], ["C", 0.0, 0.3333, 0.3692], ["H", 0.1667, 0.6667, 0.3456], ["H", 0.3333, 0.0, 0.3456], ["H", 0.1667, 0.1667, 0.3456], ["H", 0.3333, 0.5, 0.3456], ["H", 0.5, 0.8333, 0.3456], ["H", 0.5, 0.3333, 0.3456], ["H", 0.6667, 0.6667, 0.3456], ["H", 0.8333, 0.0, 0.3456], ["H", 0.6667, 0.1667, 0.3456], ["H", 0.8333, 0.5, 0.3456], ["H", 0.0, 0.8333, 0.3456], ["H", 0.0, 0.3333, 0.3456], ["Si", 0.9949, 0.4967, 0.9992], ["Si", 0.1665, 0.833, 0.9981], ["Si", 0.9928, 0.9959, 0.0001], ["Si", 0.1643, 0.3323, 0.9999], ["Si", 0.3348, 0.664, 0.9984], ["Si", 0.3269, 0.1629, 0.0003], ["Si", 0.4961, 0.4965, 0.001], ["Si", 0.6652, 0.8298, 0.0005], ["Si", 0.5002, 0.0039, 0.999], ["Si", 0.6673, 0.3389, 0.0014], ["Si", 0.8356, 0.6669, 0.0027], ["Si", 0.8281, 0.1626, 0.0001], ["C", 0.1659, 0.6647, 0.0114], ["C", 0.331, 0.9974, 0.0134], ["C", 0.1605, 0.1642, 0.0134], ["C", 0.3307, 0.4986, 0.0143], ["C", 0.4989, 0.8333, 0.0126], ["C", 0.4964, 0.3308, 0.0143], ["C", 0.6652, 0.6638, 0.0142], ["C", 0.829, 0.9972, 0.0145], ["C", 0.6654, 0.1692, 0.0138], ["C", 0.8347, 0.5011, 0.0153], ["C", 0.0026, 0.8347, 0.0141], ["C", 0.9973, 0.3318, 0.0131], ["Si", 0.1667, 0.6663, 0.0547], ["Si", 0.3327, 0.999, 0.0552], ["Si", 0.1651, 0.1661, 0.0554], ["Si", 0.3326, 0.4997, 0.0557], ["Si", 0.4997, 0.8334, 0.055], ["Si", 0.4992, 0.3326, 0.0558], ["Si", 0.6661, 0.666, 0.0559], ["Si", 0.8325, 0.9995, 0.0558], ["Si", 0.6662, 0.167, 0.0555], ["Si", 0.8339, 0.5, 0.0563], ["Si", 0.0015, 0.8342, 0.0557], ["Si", 0.9996, 0.3332, 0.0552], ["C", 0.1667, 0.5, 0.0695], ["C", 0.3333, 0.8333, 0.0695], ["C", 0.1667, 1.0, 0.0695], ["C", 0.3333, 0.3333, 0.0695], ["C", 0.5, 0.6667, 0.0695], ["C", 0.5, 0.1667, 0.0695], ["C", 0.6667, 0.5, 0.0695], ["C", 0.8333, 0.8333, 0.0695], ["C", 0.6667, 1.0, 0.0695], ["C", 0.8333, 0.3333, 0.0695], ["C", 0.0, 0.6667, 0.0695], ["C", 0.0, 0.1667, 0.0695], ["Si", 0.1667, 0.5, 0.1113], ["Si", 0.3333, 0.8333, 0.1113], ["Si", 0.1667, 1.0, 0.1113], ["Si", 0.3333, 0.3333, 0.1113], ["Si", 0.5, 0.6667, 0.1113], ["Si", 0.5, 0.1667, 0.1113], ["Si", 0.6667, 0.5, 0.1113], ["Si", 0.8333, 0.8333, 0.1113], ["Si", 0.6667, 1.0, 0.1113], ["Si", 0.8333, 0.3333, 0.1113], ["Si", 0.0, 0.6667, 0.1113], ["Si", 0.0, 0.1667, 0.1113], ["C", 0.1667, 0.6667, 0.1253], ["C", 0.3333, 0.0, 0.1253], ["C", 0.1667, 0.1667, 0.1253], ["C", 0.3333, 0.5, 0.1253], ["C", 0.5, 0.8333, 0.1253], ["C", 0.5, 0.3333, 0.1253], ["C", 0.6667, 0.6667, 0.1253], ["C", 0.8333, 0.0, 0.1253], ["C", 0.6667, 0.1667, 0.1253], ["C", 0.8333, 0.5, 0.1253], ["C", 0.0, 0.8333, 0.1253], ["C", 0.0, 0.3333, 0.1253], ["Si", 0.1667, 0.6667, 0.167], ["Si", 0.3333, 0.0, 0.167], ["Si", 0.1667, 0.1667, 0.167], ["Si", 0.3333, 0.5, 0.167], ["Si", 0.5, 0.8333, 0.167], ["Si", 0.5, 0.3333, 0.167], ["Si", 0.6667, 0.6667, 0.167], ["Si", 0.8333, 0.0, 0.167], ["Si", 0.6667, 0.1667, 0.167], ["Si", 0.8333, 0.5, 0.167], ["Si", 0.0, 0.8333, 0.167], ["Si", 0.0, 0.3333, 0.167], ["C", 1.0, 0.5, 0.1808], ["C", 0.1667, 0.8333, 0.1808], ["C", 0.0, 0.0, 0.1808], ["C", 0.1667, 0.3333, 0.1808], ["C", 0.3333, 0.6667, 0.1808], ["C", 0.3333, 0.1667, 0.1808], ["C", 0.5, 0.5, 0.1808], ["C", 0.6667, 0.8333, 0.1808], ["C", 0.5, 1.0, 0.1808], ["C", 0.6667, 0.3333, 0.1808], ["C", 0.8333, 0.6667, 0.1808], ["C", 0.8333, 0.1667, 0.1808], ["Si", 1.0, 0.5, 0.2227], ["Si", 0.1667, 0.8333, 0.2227], ["Si", 0.0, 0.0, 0.2227], ["Si", 0.1667, 0.3333, 0.2227], ["Si", 0.3333, 0.6667, 0.2227], ["Si", 0.3333, 0.1667, 0.2227], ["Si", 0.5, 0.5, 0.2227], ["Si", 0.6667, 0.8333, 0.2227], ["Si", 0.5, 1.0, 0.2227], ["Si", 0.6667, 0.3333, 0.2227], ["Si", 0.8333, 0.6667, 0.2227], ["Si", 0.8333, 0.1667, 0.2227], ["C", 0.1667, 0.6667, 0.2366], ["C", 0.3333, 0.0, 0.2366], ["C", 0.1667, 0.1667, 0.2366], ["C", 0.3333, 0.5, 0.2366], ["C", 0.5, 0.8333, 0.2366], ["C", 0.5, 0.3333, 0.2366], ["C", 0.6667, 0.6667, 0.2366], ["C", 0.8333, 0.0, 0.2366], ["C", 0.6667, 0.1667, 0.2366], ["C", 0.8333, 0.5, 0.2366], ["C", 0.0, 0.8333, 0.2366], ["C", 0.0, 0.3333, 0.2366], ["H", 0.1667, 0.6667, 0.2603], ["H", 0.3333, 0.0, 0.2603], ["H", 0.1667, 0.1667, 0.2603], ["H", 0.3333, 0.5, 0.2603], ["H", 0.5, 0.8333, 0.2603], ["H", 0.5, 0.3333, 0.2603], ["H", 0.6667, 0.6667, 0.2603], ["H", 0.8333, 0.0, 0.2603], ["H", 0.6667, 0.1667, 0.2603], ["H", 0.8333, 0.5, 0.2603], ["H", 0.0, 0.8333, 0.2603], ["H", 0.0, 0.3333, 0.2603], ["O", 0.8665, 0.7443, 0.7553], ["La", 0.9652, 0.7324, 0.675], ["O", 0.2394, 0.3081, 0.7629], ["O", 0.1648, 0.4424, 0.9117], ["O", 0.3509, 0.996, 0.9134], ["O", 0.9627, 0.1637, 0.8738], ["O", 0.9911, 0.9427, 0.7032], ["La", 0.5149, 0.8685, 0.9265], ["O", 0.7497, 0.2062, 0.834], ["Ta", 0.8381, 0.877, 0.7299], ["O", 0.8164, 0.5141, 0.8034], ["O", 0.9898, 0.4914, 0.6431], ["O", 0.0454, 0.5219, 0.7507], ["O", 0.8215, 0.1518, 0.9644], ["La", 0.487, 0.2269, 0.9323], ["Ta", 0.3521, 0.8705, 0.6699], ["O", 0.1797, 0.8329, 0.6425], ["Ta", 0.8368, 0.5153, 0.9357], ["O", 0.2488, 0.6942, 0.8454], ["O", 0.3661, 0.0226, 0.6929], ["La", 0.9607, 0.2326, 0.7557], ["O", 0.7345, 0.2418, 0.7652], ["O", 0.6792, 0.371, 0.9656], ["La", 0.737, 0.6975, 0.8035], ["Ta", 0.9404, 0.267, 0.8432], ["O", 0.315, 0.1658, 0.6425], ["Ta", 0.335, 0.4797, 0.9371], ["Ta", 0.8242, 0.8181, 0.938], ["O", 0.5266, 0.4512, 0.8245], ["O", 0.4137, 0.0308, 0.8254], ["O", 0.9962, 0.6318, 0.9103], ["La", 0.9428, 0.2576, 0.9251], ["O", 0.1688, 0.3431, 0.963], ["O", 0.3888, 0.1597, 0.7672], ["O", 0.1695, 0.8965, 0.8719], ["O", 0.4686, 0.8385, 0.6965], ["O", 0.3275, 0.4888, 0.8556], ["Ta", 0.4088, 0.3227, 0.7443], ["O", 0.3562, 0.3451, 0.7038], ["O", 0.6894, 0.1935, 0.6905], ["O", 0.7025, 0.7192, 0.7056], ["O", 0.9706, 0.4876, 0.9625], ["O", 0.4903, 0.0, 0.6412], ["La", 0.1152, 0.1766, 0.6745], ["O", 0.7312, 0.6113, 0.9195], ["O", 0.177, 0.7136, 0.695], ["O", 0.5483, 0.4802, 0.7653], ["O", 0.7687, 0.3474, 0.9134], ["O", 0.7477, 0.9908, 0.7359], ["O", 0.761, 0.8976, 0.9088], ["La", 0.5773, 0.9232, 0.825], ["Ta", 0.1578, 0.8296, 0.9185], ["O", 0.7909, 0.9353, 0.8286], ["O", 0.0298, 0.449, 0.8627], ["La", 0.5562, 0.0612, 0.731], ["O", 0.5667, 0.3048, 0.7247], ["O", 0.3495, 0.6549, 0.9619], ["La", 0.5163, 0.2791, 0.673], ["O", 0.7934, 0.6769, 0.8558], ["La", 0.3409, 0.485, 0.802], ["Ta", 0.215, 0.6661, 0.7333], ["O", 0.356, 0.6967, 0.6441], ["O", 0.8139, 0.6581, 0.6397], ["O", 0.5142, 0.9558, 0.8742], ["O", 0.4805, 0.4904, 0.9649], ["O", 0.0207, 0.851, 0.8162], ["O", 0.858, 0.4874, 0.695], ["O", 0.4704, 0.2186, 0.8728], ["La", 0.4657, 0.6128, 0.6856], ["O", 0.1643, 0.8278, 0.9608], ["O", 0.9966, 0.9867, 0.6422], ["O", 0.3165, 0.1587, 0.965], ["O", 0.2656, 0.7335, 0.9056], ["O", 0.8518, 0.1839, 0.6426], ["O", 0.3385, 0.5939, 0.7335], ["La", 0.9392, 0.9282, 0.8642], ["O", 0.4344, 0.6289, 0.9048], ["O", 0.1731, 0.3492, 0.6417], ["O", 0.0039, 0.8791, 0.9155], ["La", 0.9941, 0.6474, 0.8402], ["O", 0.9615, 0.9713, 0.9643], ["O", 0.5059, 0.0147, 0.9631], ["La", 0.7952, 0.4799, 0.7455], ["La", 0.5488, 0.5027, 0.8745], ["O", 0.6998, 0.3358, 0.6409], ["O", 0.5225, 0.7155, 0.802], ["La", 0.5967, 0.2869, 0.808], ["O", 0.8486, 0.6724, 0.9664], ["O", 0.0475, 0.2948, 0.8095], ["O", 0.9859, 0.2961, 0.6989], ["O", 0.505, 0.5009, 0.6442], ["O", 0.2813, 0.8352, 0.7554], ["O", 0.9872, 0.0293, 0.7588], ["La", 0.1437, 0.9574, 0.775], ["Ta", 0.3803, 0.0199, 0.8666], ["O", 0.3798, 0.3622, 0.914], ["Ta", 0.8659, 0.3302, 0.673], ["Ta", 0.2455, 0.58, 0.8772], ["O", 0.6699, 0.8155, 0.9638]]}, "definitions": "The barrier for holes is the channel's valence edge less the insulator's, and that for electrons is the insulator's conduction edge less the channel's. By our own rule, the glass's valence edge passes over one filled level for every 20 anions, which in oxides usually puts it 0.2 to 0.7 eV under the highest, and with nitrogen can put it further. Its conduction edge passes over up to as many empty levels that are spread over fewer than ten atoms.", "run_times": ["r²SCAN and HSE06 on the channel's crystal (8 atoms): 8 s on 16 vCPUs (Intel Xeon).", "melt, quench and vibrations of the glass with PET-MAD, 6 runs (93 atoms): 707 to 1,874 s each on 4 vCPUs (AMD EPYC, Intel Xeon).", "r²SCAN relaxation of the glass in the DFT code, 6 runs (93 atoms): 169 to 746 s each on 16 vCPUs (AMD EPYC, Intel Xeon).", "levels of the glass in the DFT code, once with HSE06 and twice with dielectric-dependent PBE0, 6 runs (93 atoms): 213 to 417 s each on 16 vCPUs (AMD EPYC, Intel Xeon).", "melt and quench of the insulator on the channel with PET-MAD, 10 runs (267 atoms): 1,206 to 1,917 s each on 16 vCPUs (AMD EPYC).", "r²SCAN relaxation of the stack in the DFT code, 10 runs (363 atoms): 194 to 410 s each on 16 vCPUs (AMD EPYC, Intel Xeon)."]}